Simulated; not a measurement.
{"formula": "La2YFe9", "space_group": "R-3m", "property": "relaxed structure and formation energy", "method": {"name": "r²SCAN", "program": "dft", "known_error": "On magnetic metals in our tests, it missed measured formation enthalpies by 0.08 eV per atom and volumes by 2% on average. Its competing phases and elements may have used any of our builds. Put on one zero, their energies agreed within 0.13 meV per atom in nine of ten, but about one magnetic run in fifty ended in another state."}, "notes": ["A learned potential took the relaxation's first steps, and DFT finished it. No distortion of lower symmetry was looked for, except any that an order of spins or orbitals brings, so the crystal may be unstable against one.", "The hull is built from a list of measured and predicted phases of these elements, in the same method. Most of those were relaxed by a learned potential and then loosely by DFT, which in a few left the potential's cell as it was.", "In our tests the cohesive energies of 22 transition metals missed by 0.4 eV per atom on average, and a compound carries its elements' errors in proportion.", "The states at the Fermi level are averaged over about 0.1 eV.", "A label such as Fe1 counts that element's sites, in the structure's order.", "Our list of phases has no other structure of this formula, so none was compared.", "r²SCAN puts the magnetic metals Cr, Fe and Co too low in energy beside many of their compounds, so one that has been made can seem unstable, most of all where that element is among its competing phases. In our tests, the formation energies of CoSb, Co₂P, Zr₂Co, HfCo₂, FeGe, FeSi and Cr₃Si lay about 0.1 to 0.2 eV per atom above measured ones, but those of Pt's alloys with Cr or Fe (CrPt₃, FePt, FePt₃ and Fe₃Pt) lay about as far below.", "r²SCAN can give a metal moments that are too large, or that the real one lacks, and can choose the wrong order."], "values": {"formation_energy_eV_per_atom": 0.102, "energy_above_hull_meV_per_atom": 109, "cohesive_energy_eV_per_atom": 4.4, "band_gap_eV": 0.0, "states_at_fermi_level_per_eV_per_atom": 0.75, "unenhanced_sommerfeld_coefficient_mJ_per_K2_per_mol_of_atoms": 1.76, "density_g_per_cm3": 7.32, "volume_Å3_per_atom": 16.42, "magnetic_order": "ferromagnetic", "kind_of_order_is_decided_in_this_method": true, "net_moment_μB_per_formula_unit": 20.74, "dimensions_of_bonding": 3, "is_polar": false, "nearest_neighbours_Å": {"Fe–Fe": 2.47, "Y–Fe": 3.01, "La–Fe": 3.06}, "neighbours": {"La": "12 Fe (6 at 3.06, 3 at 3.08 and 3 at 3.24 Å), 3 La at 3.27 Å and 1 Y at 3.55 Å", "Y": "18 Fe (6 at 3.01 and 12 at 3.26 Å) and 2 La at 3.55 Å", "Fe1": "6 Fe at 2.67 Å and 6 La at 3.08 Å [icosahedron]", "Fe2": "9 Fe (6 at 2.47 and 3 at 3.01 Å) and 3 Y at 3.01 Å", "Fe3": "7 Fe at 2.47 to 2.67 Å, 3 La (2 at 3.06 and 1 at 3.24 Å) and 2 Y at 3.26 Å [icosahedron]"}, "lowest_mixture_of_other_formulas": [{"formula": "Fe", "share_of_atoms": 0.431}, {"formula": "Y6Fe23", "space_group": "Fm-3m", "share_of_atoms": 0.403, "formation_energy_eV_per_atom": -0.017, "structure_is_from": "the Materials Project"}, {"formula": "La", "share_of_atoms": 0.167}], "energy_above_that_mixture_meV_per_atom": 109}, "structure": {"cell": {"a": 5.217, "c": 25.087}, "sites": [["La", "6c", 0, 0, 0.1414], ["Y", "3a", 0, 0, 0], ["Fe", "3b", 0, 0, 0.5], ["Fe", "6c", 0, 0, 0.3326], ["Fe", "18h", 0.1634, 0.8366, 0.4114]], "relaxed_in": "r²SCAN", "before_relaxation": {"source": "a calculated one from the Alexandria database", "space_group": "R-3m", "cell": {"a": 5.158, "c": 24.984}, "sites": [["La", "6c", 0, 0, 0.1412], ["Y", "3a", 0, 0, 0], ["Fe", "3b", 0, 0, 0.5], ["Fe", "6c", 0, 0, 0.3329], ["Fe", "18h", 0.1648, 0.8352, 0.4121]]}}, "notes_on_the_results": {"notes": ["The formation energy is relative to double hcp La, hcp Y (ferromagnetic in r²SCAN, unlike the real metal; the moments lower that metal by about 40 meV per Y atom) and ferromagnetic bcc Fe."]}, "run_times": {"relaxation_and_ground_state": ["The learned potential PET-OMat, first guess at the structure, which DFT may not use (12 atoms): 7 s on 4 vCPUs (Intel Xeon).", "r²SCAN single point, 3 runs (12 atoms, spin-polarised): from 32 s (49 k-points) to 91 s (256 k-points, light settings) on 4 vCPUs (Intel Xeon), summing to 3.1 min.", "r²SCAN relaxation, 3 runs (spin-polarised): from 14 s (12 atoms, 196 k-points, 5 steps) to 95 s (24 atoms, 108 k-points, 7 steps) on 16 vCPUs, summing to 2.2 min.", "r²SCAN single point, 6 runs (12 atoms, 256 k-points, light settings): from 17 s to 45 s (spin-polarised) on 4 vCPUs (Intel Xeon), summing to 3.2 min.", "r²SCAN single point, 10 runs (spin-polarised): from 12 s (12 atoms, 500 k-points) to 72 s (24 atoms, 240 k-points) on 16 vCPUs, summing to 5.0 min.", "r²SCAN single point with band energies (12 atoms, 500 k-points, bands at 150 k-points, spin-polarised): 25 s on 16 vCPUs (AMD EPYC).", "Together these used 2.4 vCPU-hours."]}}